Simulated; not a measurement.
{"material": "Na(110) on TaN-ended Ta₂N(11−21) (ε-Fe₂N structure)", "family": "metal films on conducting carbides and nitrides", "design": {"metal": "Na(110)", "substrate": "Ta2N(11-21):TaN"}, "interface": "Na(110) on TaN-ended Ta₂N(11−21) (ε-Fe₂N structure)", "metal_structure": "bcc", "model": "A clean film on a clean face, at 0 K. It is strained to a common cell with at least six of its atoms to a layer, and never to a smaller one or a multiple of that, even where the two lattices match, so it usually meets the face at many different sites. The work of adhesion is the work to part them, or twice the metal's surface energy if that is less. The contact angle follows from it by the Young–Dupré equation.", "method": "r²SCAN+rVV10 with PAW at 450 eV, in the DFT code. The learned potential PET-MAD searched for the face's reconstruction and the film's placing, and DFT relaxed the lowest that it found, with the ceramic's lower half held and the film's outer layers rigid. There is no dipole correction. Each material's crystal and surface energy, and an insulator's band edges, were calculated once beforehand, and aren't among this design's timed runs.", "check_against_measurements": {"summary": "The work of adhesion was compared with published wetting, mostly read at second hand (Samsonov 1980, Xiao 1996, Nicholas 1998, Frage 2002, and others). Nearly all is of liquid drops, whose works were divided by 0.78, the median ratio of the liquids' measured tensions to the calculated surface energies. Only six pairs on these crystals were scored, too few for a verdict. Changes between Ag, Cu, Co and Ni on TiN were 0.89 J/m² off, against 1.68 for predicting none. The one change of substrate was 2.7 J/m² off, against a single doubtful angle for Co on ZrN, so the least change is supported only for a change of metal. On TiN and TiC, Ag, Cu, Co and Sn came out 0.5 to 1.2 J/m² too high. Pairs that reacted in the laboratory or were disputed were left out, though some are allowed here, such as Co on TiC. The angle was not scored, and the height is unchecked. Those six are all on the rock salt structure. Two that were found later, Cu on Mo₂C and Ag on Ti₂SnC, were missed by 0.1 and 0.2 J/m². The second was calculated to wet fully, so its value is just twice silver's surface energy. The other structures are unchecked, as are films of Sb, Bi and compounds.", "properties": {"work of adhesion": {"bar": "missed, with an error in a change of 1.30 J/m² where at most 0.45 was allowed, on 4 independent changes where 8 were needed", "least_change_taken_as_resolved": "1.5 J/m²"}}}, "warnings": ["This face's ending names its highest atoms, or an ionic crystal's highest cation, which needn't make up its whole outer plane.", "To fit the cell, the film is strained by over 7% in one direction, far more than a thick film would hold. The work to part is that strained film's, while the metal's surface energy, which sets the contact angle and caps the work of adhesion, is the unstrained one."], "caution": "Some of these results are doubtful; see the notes after them.", "work_of_adhesion_J_per_m2": 0.53, "work_to_part_J_per_m2": 1.1, "work_to_part_before_sides_relax_J_per_m2": 1.16, "work_to_part_by_PET_MAD_J_per_m2": 1.04, "given_back_as_sides_relax_J_per_m2": {"film": 0.04, "ceramic": 0.02}, "contact_angle_degrees": 0, "metal_surface_energy_J_per_m2": 0.26, "ceramic_surface_energy_mean_of_both_faces_J_per_m2": 2.89, "first_layer_above_highest_ceramic_atom_angstrom": 2.62, "first_layer_to_nearest_ceramic_atom": {"Na–Ta": {"least_angstrom": 3.2, "mean_angstrom": 3.29, "film_atoms": 8, "film_atoms_near_the_least": 8, "near_means_within_angstrom": 0.35}, "Na–N": {"least_angstrom": 2.52, "mean_angstrom": 3.42, "film_atoms": 8, "film_atoms_near_the_least": 2, "near_means_within_angstrom": 0.35}}, "in_the_top_angstrom_of_a_cell_of_the_bare_face": "2 N and 6 Ta", "area_angstrom2": 102.1, "film_principal_strains": [0.0744, -0.0517], "angle_as_laid_between_film_shortest_in_plane_bond_and_face_shortest_repeat_degrees": 0.0, "k_mesh": [4, 2, 1], "crystals": ["Ta₂N is indexed in P-31m, with a = 5.279 Å, c = 4.921 Å, as DFT relaxed it. It started from the Materials Project's entry mp-1079438, which PET-MAD relaxed first."], "structure_relaxed_by_PET_MAD": {"cell_angstrom": [[7.217, 0.0, 0.0], [-2.849, 14.149, 0.0], [0.0, 0.0, 30.808]], "elements": ["Ta", "Ta", "Ta", "Ta", "Ta", "Ta", "N", "N", "Ta", "Ta", "Ta", "Ta", "Ta", "Ta", "N", "N", "N", "N", "Ta", "Ta", "Ta", "Ta", "Ta", "Ta", "N", "N", "Ta", "Ta", "Ta", "Ta", "Ta", "Ta", "N", "N", "N", "N", "Ta", "Ta", "Ta", "Ta", "Ta", "Ta", "N", "N", "Ta", "Ta", "Ta", "Ta", "Ta", "Ta", "N", "N", "N", "N", "Ta", "Ta", "Ta", "Ta", "Ta", "Ta", "N", "N", "Ta", "Ta", "Ta", "Ta", "Ta", "Ta", "N", "N", "N", "N", "Na", "Na", "Na", "Na", "Na", "Na", "Na", "Na", "Na", "Na", "Na", "Na", "Na", "Na", "Na", "Na", "Na", "Na", "Na", "Na", "Na", "Na", "Na", "Na", "Na", "Na", "Na", "Na", "Na", "Na", "Na", "Na"], "positions_angstrom": [[2.208, 10.113, 13.52], [3.624, 3.035, 13.517], [0.165, 7.603, 13.484], [1.609, 0.529, 13.482], [4.078, 12.417, 13.492], [5.484, 5.339, 13.486], [-0.986, 12.588, 13.527], [0.421, 5.515, 13.531], [-0.822, 10.497, 13.12], [0.602, 3.425, 13.127], [1.167, 12.789, 13.277], [2.573, 5.721, 13.288], [4.561, 8.099, 13.235], [5.999, 1.026, 13.239], [4.298, 10.273, 13.535], [5.716, 3.195, 13.535], [0.715, 9.263, 12.277], [2.136, 2.194, 12.27], [-1.107, 12.721, 11.275], [0.314, 5.645, 11.276], [4.172, 10.37, 11.234], [5.597, 3.294, 11.234], [2.236, 8.006, 11.318], [3.663, 0.935, 11.314], [4.35, 8.238, 11.146], [5.778, 1.161, 11.148], [3.149, 13.187, 10.92], [4.573, 6.115, 10.918], [-0.746, 8.484, 10.885], [0.679, 1.412, 10.884], [1.206, 10.843, 10.885], [2.629, 3.773, 10.886], [0.773, 7.268, 9.936], [2.198, 0.194, 9.935], [4.619, 11.973, 9.916], [6.042, 4.898, 9.916], [4.183, 8.392, 8.951], [5.608, 1.317, 8.951], [0.828, 13.107, 8.95], [2.253, 6.033, 8.95], [-1.102, 10.75, 8.95], [0.323, 3.676, 8.95], [1.012, 10.988, 8.749], [2.437, 3.913, 8.749], [1.205, 8.873, 8.577], [2.63, 1.798, 8.577], [3.141, 11.264, 8.512], [4.566, 4.19, 8.512], [-2.169, 13.609, 8.568], [-0.744, 6.535, 8.568], [4.808, 9.898, 5.509], [6.233, 2.823, 5.509], [2.747, 7.588, 7.636], [4.171, 0.513, 7.636], [0.828, 11.184, 6.603], [2.252, 4.109, 6.603], [-1.09, 8.774, 6.528], [0.334, 1.699, 6.528], [2.791, 13.482, 6.634], [4.216, 6.408, 6.634], [-2.313, 13.731, 6.272], [-0.888, 6.657, 6.272], [-2.051, 11.605, 6.443], [-0.627, 4.531, 6.443], [-0.195, 13.973, 6.319], [1.23, 6.898, 6.319], [3.169, 9.295, 6.433], [4.594, 2.221, 6.433], [1.272, 12.807, 5.5], [2.696, 5.732, 5.5], [1.003, 9.068, 6.25], [2.428, 1.993, 6.25], [2.4, 8.095, 16.117], [5.951, 8.496, 16.225], [2.695, 11.929, 16.409], [1.102, 15.131, 16.081], [1.151, 18.976, 16.386], [-0.734, 12.114, 16.011], [4.717, 15.574, 16.25], [4.929, 19.208, 16.028], [1.509, 6.462, 19.373], [5.147, 6.524, 19.361], [3.814, 9.958, 19.309], [1.685, 13.612, 19.427], [-0.227, 17.066, 19.249], [7.433, 10.052, 19.247], [5.298, 13.521, 19.308], [3.383, 17.158, 19.275], [2.223, 8.299, 22.331], [5.831, 8.299, 22.331], [4.217, 11.836, 22.331], [2.602, 15.374, 22.331], [0.988, 18.911, 22.331], [0.608, 11.836, 22.331], [6.211, 15.374, 22.331], [4.596, 18.911, 22.331], [1.226, 6.53, 25.308], [4.834, 6.53, 25.308], [3.22, 10.067, 25.308], [1.605, 13.605, 25.308], [-0.009, 17.142, 25.308], [6.828, 10.067, 25.308], [5.214, 13.605, 25.308], [3.6, 17.142, 25.308]]}, "structure_relaxed_by_DFT": {"cell_angstrom": [[7.217, 0.0, 0.0], [-2.849, 14.149, 0.0], [0.0, 0.0, 30.808]], "elements": ["Ta", "Ta", "Ta", "Ta", "Ta", "Ta", "N", "N", "Ta", "Ta", "Ta", "Ta", "Ta", "Ta", "N", "N", "N", "N", "Ta", "Ta", "Ta", "Ta", "Ta", "Ta", "N", "N", "Ta", "Ta", "Ta", "Ta", "Ta", "Ta", "N", "N", "N", "N", "Ta", "Ta", "Ta", "Ta", "Ta", "Ta", "N", "N", "Ta", "Ta", "Ta", "Ta", "Ta", "Ta", "N", "N", "N", "N", "Ta", "Ta", "Ta", "Ta", "Ta", "Ta", "N", "N", "Ta", "Ta", "Ta", "Ta", "Ta", "Ta", "N", "N", "N", "N", "Na", "Na", "Na", "Na", "Na", "Na", "Na", "Na", "Na", "Na", "Na", "Na", "Na", "Na", "Na", "Na", "Na", "Na", "Na", "Na", "Na", "Na", "Na", "Na", "Na", "Na", "Na", "Na", "Na", "Na", "Na", "Na"], "positions_angstrom": [[2.273, 10.122, 13.443], [3.696, 3.047, 13.439], [0.152, 7.577, 13.464], [1.587, 0.5, 13.461], [4.09, 12.397, 13.471], [5.504, 5.323, 13.472], [-0.976, 12.57, 13.542], [0.436, 5.498, 13.546], [-0.795, 10.499, 13.143], [0.629, 3.428, 13.148], [1.162, 12.834, 13.204], [2.573, 5.765, 13.212], [4.566, 8.119, 13.224], [5.999, 1.045, 13.224], [4.344, 10.232, 13.564], [5.767, 3.157, 13.565], [0.725, 9.243, 12.304], [2.148, 2.171, 12.302], [-1.098, 12.723, 11.268], [0.325, 5.646, 11.269], [4.191, 10.383, 11.236], [5.616, 3.308, 11.236], [2.25, 8.008, 11.313], [3.676, 0.937, 11.31], [4.358, 8.244, 11.139], [5.784, 1.17, 11.138], [3.121, 13.173, 10.899], [4.545, 6.097, 10.9], [-0.747, 8.475, 10.908], [0.679, 1.402, 10.908], [1.216, 10.823, 10.886], [2.638, 3.751, 10.886], [0.764, 7.275, 9.933], [2.189, 0.202, 9.932], [4.636, 11.999, 9.911], [6.06, 4.925, 9.911], [4.183, 8.392, 8.951], [5.608, 1.317, 8.951], [0.828, 13.107, 8.95], [2.253, 6.033, 8.95], [-1.102, 10.75, 8.95], [0.323, 3.676, 8.95], [1.012, 10.988, 8.749], [2.437, 3.913, 8.749], [1.205, 8.873, 8.577], [2.63, 1.798, 8.577], [3.141, 11.264, 8.512], [4.566, 4.19, 8.512], [-2.169, 13.609, 8.568], [-0.744, 6.535, 8.568], [4.808, 9.898, 5.509], [6.233, 2.823, 5.509], [2.747, 7.588, 7.636], [4.171, 0.513, 7.636], [0.828, 11.184, 6.603], [2.252, 4.109, 6.603], [-1.09, 8.774, 6.528], [0.334, 1.699, 6.528], [2.791, 13.482, 6.634], [4.216, 6.408, 6.634], [-2.313, 13.731, 6.272], [-0.888, 6.657, 6.272], [-2.051, 11.605, 6.443], [-0.627, 4.531, 6.443], [-0.195, 13.973, 6.319], [1.23, 6.898, 6.319], [3.169, 9.295, 6.433], [4.594, 2.221, 6.433], [1.272, 12.807, 5.5], [2.696, 5.732, 5.5], [1.003, 9.068, 6.25], [2.428, 1.993, 6.25], [2.377, 8.15, 16.126], [5.995, 8.563, 16.248], [2.721, 12.077, 16.342], [1.026, 15.199, 16.105], [1.122, 19.122, 16.313], [-0.774, 12.203, 16.03], [4.674, 15.665, 16.241], [4.826, 19.333, 16.073], [1.531, 6.505, 19.301], [5.162, 6.556, 19.291], [3.774, 9.982, 19.216], [1.663, 13.662, 19.382], [-0.215, 17.111, 19.187], [7.404, 10.094, 19.211], [5.297, 13.557, 19.214], [3.371, 17.193, 19.211], [2.227, 8.324, 22.271], [5.835, 8.324, 22.271], [4.221, 11.861, 22.271], [2.607, 15.398, 22.271], [0.992, 18.936, 22.271], [0.613, 11.861, 22.271], [6.215, 15.398, 22.271], [4.601, 18.936, 22.271], [1.23, 6.555, 25.247], [4.838, 6.555, 25.247], [3.224, 10.092, 25.247], [1.61, 13.63, 25.247], [-0.005, 17.167, 25.247], [6.832, 10.092, 25.247], [5.218, 13.63, 25.247], [3.604, 17.167, 25.247]]}, "work_of_adhesion_is_capped": "The calculated work to part is larger than the metal's own work of cohesion, so the work of adhesion is the latter. The work to part is the interface's, and a margin of under about 0.1 J/m² doesn't settle which would break first.", "notes_on_the_results": {"warnings": ["The first layer's atoms have moved sideways against one another by 0.9 Å in rms, so that layer has turned or rearranged under the rest of the film, and the results are for that structure. In PET-MAD this placing takes 1.04 J/m² to part, against a median of 1.03 for all 16."]}, "run_times": ["search of a film's placings with PET-MAD (104 atoms): 62 s on 16 vCPUs (AMD EPYC).", "r²SCAN+rVV10 relaxation of a slab, 5 runs (32 to 104 atoms): 18 to 215 s each on 16 vCPUs (AMD EPYC, Intel Xeon)."]}